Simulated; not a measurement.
{"formula": "Rb3Y3TiSe8", "space_group": "R-3m", "property": "refractive index and optical absorption", "method": {"name": "r²SCAN+rVV10 by independent particles, moved to HSE06's gap, without excitons, local fields, phonons or spin–orbit coupling", "program": "dft", "known_error": "In our tests on 54 crystals with direct gaps over 1.2 eV, it missed the refractive index measured below the gap by 3% on average, while Abbe numbers were about a quarter too high, and absorption near the edge was often only half the measured."}, "notes": ["The onsets share the error of HSE06's gap. In our tests on 150 semiconductors to which it gave 1 to 4 eV, HSE06 missed the measured gap by 0.3 eV on average, and was up to about 1 eV too narrow in ionic ones.", "The remaining notes are on the crystal's structure and ground state.", "The gap in r²SCAN+rVV10 is typically 20 to 30% too narrow, by our tests."], "caution": "Some of these results are doubtful; see the notes after them.", "values": {"refractive_index_at_long_wavelengths": 2.41, "electronic_permittivity": 5.8, "refractive_index_at_589_nm": 2.74, "refractive_index_at_589_nm_by_polarisation": {"across c": 2.85, "along c": 2.53}, "birefringence_at_long_wavelengths": 0.229, "birefringence_at_589_nm": 0.327, "abbe_number": null, "onset_of_direct_absorption_at_1_per_μm_eV": 1.85, "onset_above_band_gap_eV": 0.08, "onset_of_direct_absorption_at_10_per_μm_eV": 2.34, "direct_absorption_at_589_nm_per_μm": 7.2, "efficiency_of_an_ideal_solar_cell_0.5_μm_thick_by_direct_absorption_percent": 25.2}, "structure": {"cell": {"a": 8.122, "c": 24.168}, "sites": [["Rb", "9d", 0.5, 0, 0.5], ["Y", "9e", 0.5, 0, 0], ["Ti", "3a", 0, 0, 0], ["Se", "6c", 0, 0, 0.2671], ["Se", "18h", 0.1539, 0.8461, 0.0619]], "relaxed_in": "r²SCAN+rVV10", "starting_structure": "a calculated one from the Alexandria database"}, "ground_state": {"method": "r²SCAN+rVV10", "program": "dft", "energy_above_hull_meV_per_atom": 45, "magnetic_order": "none"}, "notes_on_the_results": {"notes": ["Every transition is moved up by 0.65 eV, which makes the least direct gap 1.77 eV, as in HSE06. That is also its band gap.", "The transition across r²SCAN+rVV10's least direct gap, at Γ, is weak: its Kane energy 2|p|²/m is 0.09 eV, as a mean over polarisations (0.14 across c and 0.00 along c). That is summed over the 2 transitions within about 0.03 eV of the lowest. The first transition at that point whose mean Kane energy is 1 eV or more lies 0.93 eV higher.", "Some polarisation reaches 1 per μm at 1.84 eV, and at 2.22 eV all of them do, a spread of 0.37 eV. By axis, it is first reached at 1.84 eV across c and 2.22 eV along c.", "Up to 9 eV, the mean ε₂, smoothed by 0.1 eV, has peaks of 3.7 at 2.8 eV, 5.2 at 3.7 eV, 4.8 at 5.1 eV and 6.1 at 7.3 eV.", "Light of 589 nm lies above the direct gap, so the index there is the real part of a complex one, which we haven't tested and which can change fast with the wavelength. The mean index doesn't rise from 656 nm to 486, where it is 2.90 and 2.65, so it has no Abbe number.", "Sunlight (AM1.5G) offers 20.3 mA/cm² above the band gap of 1.77 eV, of which a film 500 nm thick on a mirror, with no reflection at its front, absorbs 18.6. With only the radiative loss of a perfect absorber with that gap, a film's efficiency would be 25.2%.", "Spin–orbit coupling, which is left out, narrows the least direct gap by 0.15 eV, and may move the onsets by as much."]}, "run_times": {"this_property": ["HSE06 single point with band energies (15 atoms, 50 k-points, bands at 2 k-points): 1.7 min on 16 vCPUs (Intel Xeon).", "r²SCAN+rVV10 single point with independent-particle optics (15 atoms, 50 k-points, 201 bands, k·p interpolation between the k-points): 2.5 min on 4 vCPUs (Intel Xeon).", "r²SCAN+rVV10 single point with independent-particle optics (15 atoms, 50 k-points, 1 k-point for the optics, 45 empty bands): 86 s on 4 vCPUs (Intel Xeon).", "Together these used 43 vCPU-minutes."]}}